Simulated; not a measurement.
{"series": "Ions by the loss of X from In(OiPr)X, in the gas", "what_changes": "the ligand X", "about": "These values are gathered from the members' own records, and the series may have further members that aren't given here. A pair of members is compared in the methods that have both. The methods disagree on it if two put it in opposite orders, each by more than any stated margin, and it's otherwise too close to tell if one is within that margin. Signs are counted likewise. A percentage is null where the mean size is within the margin. Agreement between methods doesn't show that they're right.", "quantities": [{"quantity": "the threshold at 0 K of dissociative attachment, with the electron on what is lost, in eV", "methods_and_checks": ["A threshold is the least energy that an electron has to bring for the parts at rest, with no barrier or resonance calculated, and a negative one means that the step gives out energy. Single points in PySCF, in a triple-zeta basis with diffuse functions (quadruple zeta for CCSD(T)), on ωB97X-D3(BJ) structures, with a shared spin–orbit shift and, unless the value is vertical, zero-point energy. A member may never have been made. Each ion has the lowest form that any start reached. Other isomers weren't searched for, and may lie lower. Thresholds of attachment aren't checked against measurements."], "members": [{"member": "e⁻ + InH(OiPr) → In(OiPr) + H⁻ (X = H)", "ωB97M-V": 0.14, "PBE0-D3(BJ)": 0.3, "r²SCAN-D4": 0.35, "B2GP-PLYP-D3(BJ)": 0.22, "CCSD(T)": 0.1}, {"member": "e⁻ + InMe(OiPr) → In(OiPr) + CH3⁻ (X = Me)", "ωB97M-V": 0.62, "PBE0-D3(BJ)": 0.76, "r²SCAN-D4": 0.78, "B2GP-PLYP-D3(BJ)": 0.59, "CCSD(T)": 0.54}, {"member": "e⁻ + InCl(OiPr) → In(OiPr) + Cl⁻ (X = Cl)", "ωB97M-V": -1.53, "PBE0-D3(BJ)": -1.39, "r²SCAN-D4": -1.29, "B2GP-PLYP-D3(BJ)": -1.56, "CCSD(T)": -1.57}, {"member": "e⁻ + In(OiPr)2 → In(OiPr) + OiPr⁻ (X = OiPr, isopropoxo)", "ωB97M-V": -0.5, "PBE0-D3(BJ)": -0.42, "r²SCAN-D4": -0.32, "B2GP-PLYP-D3(BJ)": -0.53}], "agreement": {"margin": 0.05, "all methods": {"on_each_member's_sign": {"agree": 4, "disagree": 0}, "on_each_pair's_order": {"agree": 6, "disagree": 0}}, "PBE0-D3(BJ) against ωB97M-V": {"on_each_member's_sign": {"agree": 4, "disagree": 0}, "on_each_pair's_order": {"agree": 6, "disagree": 0}, "mean_difference": 0.13, "mean_absolute_difference_as_percent_of_the_mean_size": 18.6, "mean_absolute_difference_in_changes_between_members_as_percent_of_their_mean_size": 3.4}, "r²SCAN-D4 against ωB97M-V": {"on_each_member's_sign": {"agree": 4, "disagree": 0}, "on_each_pair's_order": {"agree": 6, "disagree": 0}, "mean_difference": 0.198, "mean_absolute_difference_as_percent_of_the_mean_size": 28.3, "mean_absolute_difference_in_changes_between_members_as_percent_of_their_mean_size": 3.8}, "B2GP-PLYP-D3(BJ) against ωB97M-V": {"on_each_member's_sign": {"agree": 4, "disagree": 0}, "on_each_pair's_order": {"agree": 6, "disagree": 0}, "mean_difference": -0.0025, "mean_absolute_difference_as_percent_of_the_mean_size": 6.1, "mean_absolute_difference_in_changes_between_members_as_percent_of_their_mean_size": 4.7}, "CCSD(T) against ωB97M-V": {"on_each_member's_sign": {"agree": 3, "disagree": 0}, "on_each_pair's_order": {"agree": 3, "disagree": 0}, "mean_difference": -0.0533, "mean_absolute_difference_as_percent_of_the_mean_size": 7.0, "mean_absolute_difference_in_changes_between_members_as_percent_of_their_mean_size": 1.9}}}, {"quantity": "the threshold at 0 K of dissociative ionisation, in eV", "methods_and_checks": ["A threshold is the least energy that an electron has to bring for the parts at rest, with no barrier or resonance calculated, and a negative one means that the step gives out energy. Single points in PySCF, in a triple-zeta basis with diffuse functions (quadruple zeta for CCSD(T)), on ωB97X-D3(BJ) structures, with a shared spin–orbit shift and, unless the value is vertical, zero-point energy. A member may never have been made. Each ion has the lowest form that any start reached. Other isomers weren't searched for, and may lie lower. The check that follows covers only the members that are marked as within it. On 16 measured thresholds of dissociative ionisation (of halomethanes, three hydrides and three carbonyls), ωB97M-V is off by a mean of 0.25 eV (2.1%), which passes the limit of 3% that was set beforehand, as do its trends."], "members": [{"member": "e⁻ + InH(OiPr) → In(OiPr)⁺ + H + 2 e⁻ (X = H)", "ωB97M-V": 9.09, "PBE0-D3(BJ)": 8.94, "r²SCAN-D4": 9.14, "B2GP-PLYP-D3(BJ)": 9.0, "CCSD(T)": 9.15}, {"member": "e⁻ + InMe(OiPr) → In(OiPr)⁺ + CH3 + 2 e⁻ (X = Me)", "ωB97M-V": 8.86, "PBE0-D3(BJ)": 8.74, "r²SCAN-D4": 8.76, "B2GP-PLYP-D3(BJ)": 8.81, "CCSD(T)": 8.92}, {"member": "e⁻ + InCl(OiPr) → In(OiPr)⁺ + Cl + 2 e⁻ (X = Cl)", "ωB97M-V": 10.24, "PBE0-D3(BJ)": 10.19, "r²SCAN-D4": 10.39, "B2GP-PLYP-D3(BJ)": 10.22, "CCSD(T)": 10.29}, {"member": "e⁻ + In(OiPr)2 → In(OiPr)⁺ + OiPr + 2 e⁻ (X = OiPr, isopropoxo)", "ωB97M-V": 9.41, "PBE0-D3(BJ)": 9.27, "r²SCAN-D4": 9.46, "B2GP-PLYP-D3(BJ)": 9.52}], "agreement": {"margin": 0.05, "all methods": {"on_each_member's_sign": {"agree": 4, "disagree": 0}, "on_each_pair's_order": {"agree": 6, "disagree": 0}}, "PBE0-D3(BJ) against ωB97M-V": {"on_each_member's_sign": {"agree": 4, "disagree": 0}, "on_each_pair's_order": {"agree": 6, "disagree": 0}, "mean_difference": -0.115, "mean_absolute_difference_as_percent_of_the_mean_size": 1.2, "mean_absolute_difference_in_changes_between_members_as_percent_of_their_mean_size": 7.2}, "r²SCAN-D4 against ωB97M-V": {"on_each_member's_sign": {"agree": 4, "disagree": 0}, "on_each_pair's_order": {"agree": 6, "disagree": 0}, "mean_difference": 0.0375, "mean_absolute_difference_as_percent_of_the_mean_size": 0.9, "mean_absolute_difference_in_changes_between_members_as_percent_of_their_mean_size": 16.8}, "B2GP-PLYP-D3(BJ) against ωB97M-V": {"on_each_member's_sign": {"agree": 4, "disagree": 0}, "on_each_pair's_order": {"agree": 6, "disagree": 0}, "mean_difference": -0.0125, "mean_absolute_difference_as_percent_of_the_mean_size": 0.7, "mean_absolute_difference_in_changes_between_members_as_percent_of_their_mean_size": 14.1}, "CCSD(T) against ωB97M-V": {"on_each_member's_sign": {"agree": 3, "disagree": 0}, "on_each_pair's_order": {"agree": 3, "disagree": 0}, "mean_difference": 0.0567, "mean_absolute_difference_as_percent_of_the_mean_size": 0.6, "mean_absolute_difference_in_changes_between_members_as_percent_of_their_mean_size": 0.7}}}, {"quantity": "the threshold at 0 K of dissociative attachment, with the electron on what remains, in eV", "methods_and_checks": ["A threshold is the least energy that an electron has to bring for the parts at rest, with no barrier or resonance calculated, and a negative one means that the step gives out energy. Single points in PySCF, in a triple-zeta basis with diffuse functions (quadruple zeta for CCSD(T)), on ωB97X-D3(BJ) structures, with a shared spin–orbit shift and, unless the value is vertical, zero-point energy. A member may never have been made. Each ion has the lowest form that any start reached. Other isomers weren't searched for, and may lie lower. Thresholds of attachment aren't checked against measurements."], "members": [{"member": "e⁻ + InH(OiPr) → In(OiPr)⁻ + H (X = H)", "ωB97M-V": 0.73, "PBE0-D3(BJ)": 0.61, "r²SCAN-D4": 0.69, "B2GP-PLYP-D3(BJ)": 0.58, "CCSD(T)": 0.62}, {"member": "e⁻ + InMe(OiPr) → In(OiPr)⁻ + CH3 (X = Me)", "ωB97M-V": 0.49, "PBE0-D3(BJ)": 0.41, "r²SCAN-D4": 0.3, "B2GP-PLYP-D3(BJ)": 0.39, "CCSD(T)": 0.39}, {"member": "e⁻ + InCl(OiPr) → In(OiPr)⁻ + Cl (X = Cl)", "ωB97M-V": 1.88, "PBE0-D3(BJ)": 1.86, "r²SCAN-D4": 1.94, "B2GP-PLYP-D3(BJ)": 1.8, "CCSD(T)": 1.75}, {"member": "e⁻ + In(OiPr)2 → In(OiPr)⁻ + OiPr (X = OiPr, isopropoxo)", "ωB97M-V": 1.05, "PBE0-D3(BJ)": 0.93, "r²SCAN-D4": 1.01, "B2GP-PLYP-D3(BJ)": 1.1}], "agreement": {"margin": 0.05, "all methods": {"on_each_member's_sign": {"agree": 4, "disagree": 0}, "on_each_pair's_order": {"agree": 6, "disagree": 0}}, "PBE0-D3(BJ) against ωB97M-V": {"on_each_member's_sign": {"agree": 4, "disagree": 0}, "on_each_pair's_order": {"agree": 6, "disagree": 0}, "mean_difference": -0.085, "mean_absolute_difference_as_percent_of_the_mean_size": 8.2, "mean_absolute_difference_in_changes_between_members_as_percent_of_their_mean_size": 7.6}, "r²SCAN-D4 against ωB97M-V": {"on_each_member's_sign": {"agree": 4, "disagree": 0}, "on_each_pair's_order": {"agree": 6, "disagree": 0}, "mean_difference": -0.0525, "mean_absolute_difference_as_percent_of_the_mean_size": 8.0, "mean_absolute_difference_in_changes_between_members_as_percent_of_their_mean_size": 16.7}, "B2GP-PLYP-D3(BJ) against ωB97M-V": {"on_each_member's_sign": {"agree": 4, "disagree": 0}, "on_each_pair's_order": {"agree": 6, "disagree": 0}, "mean_difference": -0.07, "mean_absolute_difference_as_percent_of_the_mean_size": 9.2, "mean_absolute_difference_in_changes_between_members_as_percent_of_their_mean_size": 13.8}, "CCSD(T) against ωB97M-V": {"on_each_member's_sign": {"agree": 3, "disagree": 0}, "on_each_pair's_order": {"agree": 3, "disagree": 0}, "mean_difference": -0.113, "mean_absolute_difference_as_percent_of_the_mean_size": 11.0, "mean_absolute_difference_in_changes_between_members_as_percent_of_their_mean_size": 2.2}}}]}